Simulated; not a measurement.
{"formula": "KTi2Cl6", "space_group": "C2/m", "property": "orbital make-up of the electronic states", "method": {"name": "r²SCAN+U+rVV10 (U = 1.4 eV on Ti), with Löwdin's projections of the states", "program": "our DFT code", "known_error": "In our tests on eleven compounds of Cr to Ni, VASP's U, which acts on other orbitals than our DFT code's, gave the d states 1 to 9 points more of the valence edge, in one made the lowest empty state another band's, and moved the d states' centre up by up to 0.4 eV and the anion's p down by up to 0.6 in the five where those were compared, while another choice of orbitals often changes a share by 10 to 60% of itself."}, "notes": ["Our DFT code projects the states on free atoms' orbitals, made orthogonal by Löwdin's method, and our own script averages over energy, so counts and shares are approximate.", "A shell's centre is the mean energy of the middle 80% of its filled states, over all its element's atoms, and its marks are the means around their 10% and 90% points. Its count includes its share of the bonds, so a formally empty shell has one too.", "Energies are from the valence-band top, and states are counted down to −17 eV. A shell may have gaps between its marks, so its centre is a mean and needn't be a level. Weight in a distant band can pull a mark far out, and the centre too.", "The U lowers the filled states of the shell that it acts on and raises the empty ones, so these figures depend on its size.", "The shares of the highest filled and the lowest empty state are means over any states that are degenerate with them. Those within 0.3 eV can differ, since a flatter band nearby can outweigh that state.", "The rest of the states lies in shells that aren't named, such as most elements' outer s, or in no orbital, as between the atoms. Most metals' empty p shells aren't projected on, so their neighbours' counts and shares take in part of that weight.", "The remaining notes are on the crystal's structure and ground state.", "In our tests on five chlorides and bromides, the gap in r²SCAN with a U was up to 1.5 eV too narrow.", "r²SCAN+U+rVV10 can choose the wrong magnetic order, or give one to a crystal that really has none.", "A U can give moments to a compound with one d electron that really has none, as it does the metal SrVO₃, and VO₂, whose ions really pair.", "With a U, an order of the d orbitals can distort a crystal far more than it really does."], "caution": "The crystal's structure or ground state is in some doubt; see the notes after the results.", "structure": {"cell": {"a": 6.406, "b": 10.778, "c": 7.021, "beta": 90.55}, "sites": [["K", "2a", 0, 0, 0], ["Ti", "4h", 0, 0.341, 0.5], ["Cl", "4i", 0.369, 0, 0.7194], ["Cl", "8j", 0.1727, 0.176, 0.305]], "relaxed_in": "r²SCAN+U+rVV10 (U = 1.4 eV on Ti)", "starting_structure": "a calculated one from the Alexandria database"}, "values": {"filled_shells": {"K 3p": {"electrons_per_atom": 6.0, "centre_eV": -13.78, "lower_mark_eV": -13.8, "upper_mark_eV": -13.7}, "Ti 3d": {"electrons_per_atom": 2.5, "centre_eV": -2.42, "lower_mark_eV": null, "upper_mark_eV": -0.1}, "Cl 3p": {"electrons_per_atom": 5.5, "centre_eV": -4.18, "lower_mark_eV": -5.4, "upper_mark_eV": -3.1}}, "shares_within_0.3_eV_of_the_valence_band_top_percent": {"Ti 3d": 86, "Cl 3p": 12, "the rest": 2}, "shares_within_0.3_eV_of_the_conduction_band_bottom_percent": {"Ti 3d": 87, "Cl 3p": 12, "the rest": 2}, "shares_of_the_highest_filled_state_percent": {"Ti 3d": 83, "Cl 3p": 15, "the rest": 2}, "shares_of_the_lowest_empty_state_percent": {"Ti 3d": 88, "Cl 3p": 10, "the rest": 2}, "other_spins_edge_below_the_valence_band_top_eV": 2.82, "other_spins_edge_above_the_conduction_band_bottom_eV": 1.55, "top_and_bottom_have_opposite_spins": false}, "ground_state": {"method": "r²SCAN+U+rVV10", "program": "our DFT code", "energy_above_hull_meV_per_atom": 7, "magnetic_order": "ferromagnetic", "kind_of_order_is_decided_in_this_method": false}, "notes_on_the_results": {"notes": ["Part of Ti 3d lies far down, among the s bands, which pull its lower mark down to −7.1 eV, so that isn't given as a value.", "The highest energy at which K 3p holds most of the states is −13.69 eV, and the next band begins 7.70 eV above that.", "The remaining notes are on the crystal's structure and ground state.", "The crystal's relaxation began in space group P-31m with 9 atoms in the primitive cell, and didn't keep that symmetry.", "The magnetic order is undecided, since the lowest states are too close to rank with confidence.", "The electrons with a U may settle in several states, and this is the lowest that a search found in this cell."]}, "run_times": {"this_property": ["Our DFT code, r²SCAN+U+rVV10 single point with density of states (9 atoms, 144 k-points, 800-point k-mesh for the density of states, spin-polarised): 65 s on 16 vCPUs (Intel Xeon)."]}}